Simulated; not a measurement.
{"material": "amorphous Ba₀.₈Hf₀.₂O₁.₂ on 4H-SiC", "family": "amorphous insulators on GaN and silicon carbide", "design": {"channel": "4H-SiC", "host": "Ba", "guest": "Hf", "share": 0.2, "nitrogen": 0}, "what": "one periodic stack of amorphous Ba₀.₈Hf₀.₂O₁.₂ and 4H-SiC(0001), with two interfaces", "formula": "Ba32Hf8C120H24O60Si120", "method": "Quenched from the melt with the learned potential PET-MAD, and partly relaxed in r²SCAN with the channel's inner planes held. The barriers use this stack's line-up, HSE06 edges for the channel, and dielectric-dependent PBE0 edges for the vibrating glass. The channel is two mirrored halves, whose backs are capped with hydrogen and face each other across a gap.", "check_against_measurements": {"summary": "Barriers for holes were compared with 18 photoemission values from three groups, mostly of simple oxides on GaN. A change of insulator within one group's values was 0.63 eV off, against 1.03 eV for predicting no change, but among the metal oxides alone it was hardly better than predicting no change. Barriers for electrons failed the same check (1.6 eV off, no better than no change), and oxynitrides, the interface's own dipole and the other properties are unchecked.", "properties": {"barrier for holes": {"bar": "missed, with an error in a change of 0.63 eV, where 0.5 was allowed and predicting no change gives 1.03", "least_change_taken_as_resolved": "0.65 eV"}}, "failed": {"barrier for electrons": "an error in a change of 1.63 eV, against a bar of 0.50 and 1.60 for predicting no change"}}, "known_limit": "Against 12 measured cases on GaN and SiC, ten of this method's conduction edges were within about 0.8 eV, as often high as low. MgO's was about 3 eV too low, and that of an oxide of Al and Ti 1.5 eV too high. So a change in the barrier for electrons between insulators was no better than predicting none.", "caveats": ["By our own rule, a cell is partly crystallised if its cations' strongest Bragg peak is over half a perfect crystal's. Glassy ones have 0.15 to 0.4 of it, and some lie between.", "The hybrid's gaps of these glasses can miss those of real films by about 2 eV either way. Silica's is 9.9 eV against a measured 8.9 (Afanas'ev and Stesmans, 2000), and MgO's barriers on GaN are 2.3 eV for holes and 0.1 for electrons, against a measured 1.2 and 2.8 (Supardan and colleagues, 2019)."], "quench_ps": 13.8, "partly_crystallised": false, "strongest_bragg_peak_of_the_cations": 0.431, "barriers_ev": {"electrons": -0.009, "holes": 1.094}, "r2scan_gap_at_one_k_point_ev": 1.202, "largest_force_left_ev_angstrom": 0.11, "structure_from_learned_potential": {"lattice_angstrom": [[9.228, 5.328, 0.0], [-9.228, 5.328, 0.0], [0.0, 0.0, 50.244]], "sites_fractional": [["Si", 0.9978, 0.4979, 0.5369], ["Si", 0.1611, 0.8259, 0.547], ["Si", 0.0032, 0.003, 0.5479], ["Si", 0.1701, 0.3517, 0.5462], ["Si", 0.3356, 0.6669, 0.5362], ["Si", 0.3329, 0.1747, 0.5481], ["Si", 0.5043, 0.5084, 0.5463], ["Si", 0.6676, 0.8378, 0.5472], ["Si", 0.4909, 0.9983, 0.5478], ["Si", 0.6668, 0.3306, 0.548], ["Si", 0.8329, 0.6701, 0.5466], ["Si", 0.8362, 0.168, 0.5471], ["C", 0.1667, 0.6655, 0.5315], ["C", 0.3269, 0.0002, 0.5346], ["C", 0.167, 0.1764, 0.5349], ["C", 0.338, 0.5025, 0.531], ["C", 0.4999, 0.8371, 0.5331], ["C", 0.5033, 0.3376, 0.5345], ["C", 0.6689, 0.6722, 0.5332], ["C", 0.8351, 0.0016, 0.534], ["C", 0.6644, 0.1636, 0.5347], ["C", 0.8319, 0.5008, 0.5334], ["C", 0.0007, 0.8342, 0.5337], ["C", 0.9985, 0.3329, 0.5317], ["Si", 0.1666, 0.6674, 0.4934], ["Si", 0.3319, 0.0011, 0.4965], ["Si", 0.1666, 0.1681, 0.4966], ["Si", 0.3345, 0.499, 0.4939], ["Si", 0.5015, 0.8352, 0.4948], ["Si", 0.5005, 0.3335, 0.4964], ["Si", 0.6677, 0.6683, 0.4958], ["Si", 0.8338, 0.9998, 0.4963], ["Si", 0.6653, 0.1657, 0.4965], ["Si", 0.8316, 0.4996, 0.4949], ["Si", 0.0001, 0.8347, 0.4961], ["Si", 0.9992, 0.3314, 0.4943], ["C", 0.1667, 0.5, 0.4829], ["C", 0.3333, 0.8333, 0.4829], ["C", 0.1667, 1.0, 0.4829], ["C", 0.3333, 0.3333, 0.4829], ["C", 0.5, 0.6667, 0.4829], ["C", 0.5, 0.1667, 0.4829], ["C", 0.6667, 0.5, 0.4829], ["C", 0.8333, 0.8333, 0.4829], ["C", 0.6667, 1.0, 0.4829], ["C", 0.8333, 0.3333, 0.4829], ["C", 0.0, 0.6667, 0.4829], ["C", 0.0, 0.1667, 0.4829], ["Si", 0.1667, 0.5, 0.4452], ["Si", 0.3333, 0.8333, 0.4452], ["Si", 0.1667, 1.0, 0.4452], ["Si", 0.3333, 0.3333, 0.4452], ["Si", 0.5, 0.6667, 0.4452], ["Si", 0.5, 0.1667, 0.4452], ["Si", 0.6667, 0.5, 0.4452], ["Si", 0.8333, 0.8333, 0.4452], ["Si", 0.6667, 1.0, 0.4452], ["Si", 0.8333, 0.3333, 0.4452], ["Si", 0.0, 0.6667, 0.4452], ["Si", 0.0, 0.1667, 0.4452], ["C", 0.1667, 0.6667, 0.4326], ["C", 0.3333, 0.0, 0.4326], ["C", 0.1667, 0.1667, 0.4326], ["C", 0.3333, 0.5, 0.4326], ["C", 0.5, 0.8333, 0.4326], ["C", 0.5, 0.3333, 0.4326], ["C", 0.6667, 0.6667, 0.4326], ["C", 0.8333, 0.0, 0.4326], ["C", 0.6667, 0.1667, 0.4326], ["C", 0.8333, 0.5, 0.4326], ["C", 0.0, 0.8333, 0.4326], ["C", 0.0, 0.3333, 0.4326], ["Si", 0.1667, 0.6667, 0.3951], ["Si", 0.3333, 0.0, 0.3951], ["Si", 0.1667, 0.1667, 0.3951], ["Si", 0.3333, 0.5, 0.3951], ["Si", 0.5, 0.8333, 0.3951], ["Si", 0.5, 0.3333, 0.3951], ["Si", 0.6667, 0.6667, 0.3951], ["Si", 0.8333, 0.0, 0.3951], ["Si", 0.6667, 0.1667, 0.3951], ["Si", 0.8333, 0.5, 0.3951], ["Si", 0.0, 0.8333, 0.3951], ["Si", 0.0, 0.3333, 0.3951], ["C", 1.0, 0.5, 0.3827], ["C", 0.1667, 0.8333, 0.3827], ["C", 0.0, 0.0, 0.3827], ["C", 0.1667, 0.3333, 0.3827], ["C", 0.3333, 0.6667, 0.3827], ["C", 0.3333, 0.1667, 0.3827], ["C", 0.5, 0.5, 0.3827], ["C", 0.6667, 0.8333, 0.3827], ["C", 0.5, 1.0, 0.3827], ["C", 0.6667, 0.3333, 0.3827], ["C", 0.8333, 0.6667, 0.3827], ["C", 0.8333, 0.1667, 0.3827], ["Si", 1.0, 0.5, 0.345], ["Si", 0.1667, 0.8333, 0.345], ["Si", 0.0, 0.0, 0.345], ["Si", 0.1667, 0.3333, 0.345], ["Si", 0.3333, 0.6667, 0.345], ["Si", 0.3333, 0.1667, 0.345], ["Si", 0.5, 0.5, 0.345], ["Si", 0.6667, 0.8333, 0.345], ["Si", 0.5, 1.0, 0.345], ["Si", 0.6667, 0.3333, 0.345], ["Si", 0.8333, 0.6667, 0.345], ["Si", 0.8333, 0.1667, 0.345], ["C", 0.1667, 0.6667, 0.3324], ["C", 0.3333, 0.0, 0.3324], ["C", 0.1667, 0.1667, 0.3324], ["C", 0.3333, 0.5, 0.3324], ["C", 0.5, 0.8333, 0.3324], ["C", 0.5, 0.3333, 0.3324], ["C", 0.6667, 0.6667, 0.3324], ["C", 0.8333, 0.0, 0.3324], ["C", 0.6667, 0.1667, 0.3324], ["C", 0.8333, 0.5, 0.3324], ["C", 0.0, 0.8333, 0.3324], ["C", 0.0, 0.3333, 0.3324], ["H", 0.1667, 0.6667, 0.3111], ["H", 0.3333, 0.0, 0.3111], ["H", 0.1667, 0.1667, 0.3111], ["H", 0.3333, 0.5, 0.3111], ["H", 0.5, 0.8333, 0.3111], ["H", 0.5, 0.3333, 0.3111], ["H", 0.6667, 0.6667, 0.3111], ["H", 0.8333, 0.0, 0.3111], ["H", 0.6667, 0.1667, 0.3111], ["H", 0.8333, 0.5, 0.3111], ["H", 0.0, 0.8333, 0.3111], ["H", 0.0, 0.3333, 0.3111], ["Si", 0.0046, 0.5015, 0.9979], ["Si", 0.1632, 0.8366, 0.9975], ["Si", 0.9988, 0.0021, 0.9983], ["Si", 0.1751, 0.3423, 0.9969], ["Si", 0.3377, 0.6752, 0.997], ["Si", 0.3311, 0.1646, 0.0104], ["Si", 0.5045, 0.4965, 0.9989], ["Si", 0.6671, 0.8339, 0.9969], ["Si", 0.4992, 0.0164, 0.9985], ["Si", 0.6695, 0.3337, 0.0111], ["Si", 0.8331, 0.6691, 0.9979], ["Si", 0.8347, 0.1707, 0.9973], ["C", 0.1679, 0.6705, 0.011], ["C", 0.3298, 0.9976, 0.0137], ["C", 0.1673, 0.1711, 0.0122], ["C", 0.34, 0.5063, 0.011], ["C", 0.5028, 0.8439, 0.01], ["C", 0.5001, 0.3323, 0.0148], ["C", 0.6666, 0.6667, 0.0114], ["C", 0.8328, 0.0023, 0.011], ["C", 0.6693, 0.1675, 0.0139], ["C", 0.8356, 0.5028, 0.0122], ["C", 0.9984, 0.8349, 0.0117], ["C", 0.0039, 0.3351, 0.0109], ["Si", 0.1671, 0.667, 0.0489], ["Si", 0.3321, 0.9972, 0.0511], ["Si", 0.1649, 0.1673, 0.0506], ["Si", 0.3345, 0.5025, 0.0489], ["Si", 0.5006, 0.835, 0.0486], ["Si", 0.4998, 0.3343, 0.0525], ["Si", 0.6666, 0.6681, 0.0492], ["Si", 0.8328, 0.9998, 0.0489], ["Si", 0.6676, 0.1649, 0.0512], ["Si", 0.8357, 0.5021, 0.0507], ["Si", 0.9989, 0.8333, 0.0492], ["Si", 0.0016, 0.334, 0.0489], ["C", 0.1667, 0.5, 0.0625], ["C", 0.3333, 0.8333, 0.0625], ["C", 0.1667, 1.0, 0.0625], ["C", 0.3333, 0.3333, 0.0625], ["C", 0.5, 0.6667, 0.0625], ["C", 0.5, 0.1667, 0.0625], ["C", 0.6667, 0.5, 0.0625], ["C", 0.8333, 0.8333, 0.0625], ["C", 0.6667, 1.0, 0.0625], ["C", 0.8333, 0.3333, 0.0625], ["C", 0.0, 0.6667, 0.0625], ["C", 0.0, 0.1667, 0.0625], ["Si", 0.1667, 0.5, 0.1002], ["Si", 0.3333, 0.8333, 0.1002], ["Si", 0.1667, 1.0, 0.1002], ["Si", 0.3333, 0.3333, 0.1002], ["Si", 0.5, 0.6667, 0.1002], ["Si", 0.5, 0.1667, 0.1002], ["Si", 0.6667, 0.5, 0.1002], ["Si", 0.8333, 0.8333, 0.1002], ["Si", 0.6667, 1.0, 0.1002], ["Si", 0.8333, 0.3333, 0.1002], ["Si", 0.0, 0.6667, 0.1002], ["Si", 0.0, 0.1667, 0.1002], ["C", 0.1667, 0.6667, 0.1128], ["C", 0.3333, 0.0, 0.1128], ["C", 0.1667, 0.1667, 0.1128], ["C", 0.3333, 0.5, 0.1128], ["C", 0.5, 0.8333, 0.1128], ["C", 0.5, 0.3333, 0.1128], ["C", 0.6667, 0.6667, 0.1128], ["C", 0.8333, 0.0, 0.1128], ["C", 0.6667, 0.1667, 0.1128], ["C", 0.8333, 0.5, 0.1128], ["C", 0.0, 0.8333, 0.1128], ["C", 0.0, 0.3333, 0.1128], ["Si", 0.1667, 0.6667, 0.1503], ["Si", 0.3333, 0.0, 0.1503], ["Si", 0.1667, 0.1667, 0.1503], ["Si", 0.3333, 0.5, 0.1503], ["Si", 0.5, 0.8333, 0.1503], ["Si", 0.5, 0.3333, 0.1503], ["Si", 0.6667, 0.6667, 0.1503], ["Si", 0.8333, 0.0, 0.1503], ["Si", 0.6667, 0.1667, 0.1503], ["Si", 0.8333, 0.5, 0.1503], ["Si", 0.0, 0.8333, 0.1503], ["Si", 0.0, 0.3333, 0.1503], ["C", 1.0, 0.5, 0.1628], ["C", 0.1667, 0.8333, 0.1628], ["C", 0.0, 0.0, 0.1628], ["C", 0.1667, 0.3333, 0.1628], ["C", 0.3333, 0.6667, 0.1628], ["C", 0.3333, 0.1667, 0.1628], ["C", 0.5, 0.5, 0.1628], ["C", 0.6667, 0.8333, 0.1628], ["C", 0.5, 1.0, 0.1628], ["C", 0.6667, 0.3333, 0.1628], ["C", 0.8333, 0.6667, 0.1628], ["C", 0.8333, 0.1667, 0.1628], ["Si", 1.0, 0.5, 0.2005], ["Si", 0.1667, 0.8333, 0.2005], ["Si", 0.0, 0.0, 0.2005], ["Si", 0.1667, 0.3333, 0.2005], ["Si", 0.3333, 0.6667, 0.2005], ["Si", 0.3333, 0.1667, 0.2005], ["Si", 0.5, 0.5, 0.2005], ["Si", 0.6667, 0.8333, 0.2005], ["Si", 0.5, 1.0, 0.2005], ["Si", 0.6667, 0.3333, 0.2005], ["Si", 0.8333, 0.6667, 0.2005], ["Si", 0.8333, 0.1667, 0.2005], ["C", 0.1667, 0.6667, 0.213], ["C", 0.3333, 0.0, 0.213], ["C", 0.1667, 0.1667, 0.213], ["C", 0.3333, 0.5, 0.213], ["C", 0.5, 0.8333, 0.213], ["C", 0.5, 0.3333, 0.213], ["C", 0.6667, 0.6667, 0.213], ["C", 0.8333, 0.0, 0.213], ["C", 0.6667, 0.1667, 0.213], ["C", 0.8333, 0.5, 0.213], ["C", 0.0, 0.8333, 0.213], ["C", 0.0, 0.3333, 0.213], ["H", 0.1667, 0.6667, 0.2343], ["H", 0.3333, 0.0, 0.2343], ["H", 0.1667, 0.1667, 0.2343], ["H", 0.3333, 0.5, 0.2343], ["H", 0.5, 0.8333, 0.2343], ["H", 0.5, 0.3333, 0.2343], ["H", 0.6667, 0.6667, 0.2343], ["H", 0.8333, 0.0, 0.2343], ["H", 0.6667, 0.1667, 0.2343], ["H", 0.8333, 0.5, 0.2343], ["H", 0.0, 0.8333, 0.2343], ["H", 0.0, 0.3333, 0.2343], ["Hf", 0.8956, 0.5179, 0.8075], ["O", 0.6035, 0.0241, 0.7543], ["O", 0.685, 0.3736, 0.8986], ["Ba", 0.7332, 0.3882, 0.9491], ["Ba", 0.6671, 0.0965, 0.6133], ["Ba", 0.9287, 0.5174, 0.6047], ["Hf", 0.5654, 0.8675, 0.7274], ["O", 0.1464, 0.7736, 0.5778], ["O", 0.4174, 0.9649, 0.8199], ["O", 0.5652, 0.4659, 0.8516], ["O", 0.6681, 0.6707, 0.8946], ["O", 0.4413, 0.444, 0.7044], ["O", 0.3995, 0.7564, 0.7001], ["O", 0.2627, 0.6699, 0.8431], ["O", 0.3525, 0.4658, 0.6399], ["O", 0.8606, 0.5047, 0.8486], ["Ba", 0.5619, 0.6492, 0.6723], ["Ba", 0.4308, 0.5507, 0.9334], ["O", 0.496, 0.0725, 0.9685], ["O", 0.4562, 0.7693, 0.8918], ["O", 0.8524, 0.3071, 0.8124], ["Ba", 0.4464, 0.1223, 0.7349], ["O", 0.8308, 0.652, 0.9661], ["Ba", 0.2907, 0.2109, 0.6773], ["O", 0.2417, 0.7763, 0.6482], ["Ba", 0.993, 0.9785, 0.743], ["Ba", 0.393, 0.681, 0.6035], ["O", 0.0203, 0.0142, 0.6468], ["Ba", 0.0835, 0.2303, 0.6112], ["O", 0.684, 0.3355, 0.58], ["Ba", 0.0206, 0.7995, 0.6705], ["O", 0.3361, 0.187, 0.5802], ["Hf", 0.7378, 0.5415, 0.8766], ["O", 0.5836, 0.053, 0.8706], ["Ba", 0.6801, 0.0396, 0.8032], ["Ba", 0.257, 0.4331, 0.7363], ["O", 0.3412, 0.6829, 0.9648], ["O", 0.5976, 0.8201, 0.8386], ["Ba", 0.2691, 0.1644, 0.9473], ["O", 0.5154, 0.4501, 0.9685], ["O", 0.2411, 0.8824, 0.87], ["Ba", 0.1539, 0.6773, 0.9322], ["O", 0.4684, 0.9757, 0.5796], ["Ba", 0.2998, 0.7167, 0.7926], ["Ba", 0.8551, 0.3036, 0.745], ["Ba", 0.1489, 0.7283, 0.7305], ["O", 0.2888, 0.9654, 0.6946], ["O", 0.7356, 0.8655, 0.7141], ["Ba", 0.8751, 0.0907, 0.6799], ["O", 0.493, 0.5284, 0.5777], ["O", 0.481, 0.1156, 0.6482], ["O", 0.8056, 0.1759, 0.9662], ["O", 0.5554, 0.8673, 0.6455], ["Ba", 0.8565, 0.2557, 0.8697], ["O", 0.1987, 0.3422, 0.9655], ["O", 0.0497, 0.4598, 0.7125], ["O", 0.8286, 0.6561, 0.5784], ["O", 0.9917, 0.501, 0.9662], ["Ba", 0.2787, 0.4611, 0.867], ["O", 0.489, 0.7071, 0.7548], ["Hf", 0.6479, 0.8282, 0.8775], ["O", 0.9844, 0.1649, 0.779], ["Ba", 0.8831, 0.8412, 0.9307], ["Ba", 0.6891, 0.5827, 0.7368], ["O", 0.1008, 0.1731, 0.71], ["O", 0.7502, 0.5366, 0.7873], ["Hf", 0.0769, 0.6689, 0.8619], ["Ba", 0.1866, 0.9836, 0.8108], ["Hf", 0.4298, 0.9285, 0.6707], ["O", 0.6527, 0.8435, 0.579], ["O", 0.071, 0.2674, 0.8395], ["Ba", 0.4352, 0.2054, 0.8746], ["Ba", 0.1692, 0.5192, 0.6677], ["O", 0.1786, 0.4171, 0.5757], ["Hf", 0.4126, 0.8777, 0.8555], ["O", 0.0097, 0.9974, 0.58], ["O", 0.7968, 0.9921, 0.8966], ["Hf", 0.0635, 0.3291, 0.8032], ["Ba", 0.6134, 0.9838, 0.9359], ["O", 0.945, 0.699, 0.8881], ["O", 0.0843, 0.5223, 0.8851], ["O", 0.2772, 0.4501, 0.7959], ["Ba", 0.2506, 0.9716, 0.6109], ["O", 0.9215, 0.3176, 0.6442], ["O", 0.0137, 0.0187, 0.9667], ["Ba", 0.5243, 0.3891, 0.6127], ["O", 0.1736, 0.8613, 0.9659], ["O", 0.8661, 0.1897, 0.5785], ["Ba", 0.8152, 0.8185, 0.6122], ["O", 0.0426, 0.5057, 0.7819], ["O", 0.0525, 0.7154, 0.8206], ["Ba", 0.728, 0.3473, 0.6755], ["O", 0.2055, 0.9428, 0.765], ["O", 0.6677, 0.8228, 0.9647], ["O", 0.3316, 0.308, 0.9051], ["O", 0.6026, 0.0435, 0.6973], ["O", 0.7814, 0.5763, 0.6425], ["Ba", 0.5511, 0.5774, 0.8087], ["O", 0.6775, 0.3527, 0.7239], ["O", 0.937, 0.7347, 0.717]]}, "structure_after_r2scan": {"lattice_angstrom": [[9.228, 5.328, 0.0], [-9.228, 5.328, 0.0], [0.0, 0.0, 50.244]], "sites_fractional": [["Si", 0.9981, 0.4965, 0.5366], ["Si", 0.1603, 0.8238, 0.5467], ["Si", 0.9996, 0.9985, 0.5477], ["Si", 0.1682, 0.3478, 0.5465], ["Si", 0.3345, 0.6652, 0.5366], ["Si", 0.3297, 0.1694, 0.5481], ["Si", 0.5036, 0.505, 0.5468], ["Si", 0.6666, 0.8352, 0.5473], ["Si", 0.4904, 0.9962, 0.5476], ["Si", 0.6649, 0.327, 0.5476], ["Si", 0.8327, 0.6662, 0.5466], ["Si", 0.8355, 0.1669, 0.5469], ["C", 0.1664, 0.6642, 0.531], ["C", 0.3264, 0.998, 0.5344], ["C", 0.1648, 0.1726, 0.5351], ["C", 0.337, 0.5005, 0.5316], ["C", 0.499, 0.8347, 0.5331], ["C", 0.5008, 0.3342, 0.5346], ["C", 0.6681, 0.6694, 0.5335], ["C", 0.8335, 0.9998, 0.5339], ["C", 0.6636, 0.1615, 0.5344], ["C", 0.8311, 0.4977, 0.5332], ["C", 0.9994, 0.8316, 0.5336], ["C", 0.9983, 0.3315, 0.5316], ["Si", 0.1667, 0.6672, 0.4932], ["Si", 0.3316, 0.0007, 0.4965], ["Si", 0.1661, 0.1676, 0.4967], ["Si", 0.3346, 0.4989, 0.4943], ["Si", 0.5012, 0.8344, 0.4948], ["Si", 0.5001, 0.3329, 0.4966], ["Si", 0.6678, 0.6679, 0.4961], ["Si", 0.8334, 0.9994, 0.4964], ["Si", 0.6651, 0.165, 0.4965], ["Si", 0.8316, 0.499, 0.4948], ["Si", 1.0, 0.8343, 0.4961], ["Si", 0.9991, 0.3313, 0.4943], ["C", 0.1667, 0.5, 0.4829], ["C", 0.3333, 0.8333, 0.4829], ["C", 0.1667, 1.0, 0.4829], ["C", 0.3333, 0.3333, 0.4829], ["C", 0.5, 0.6667, 0.4829], ["C", 0.5, 0.1667, 0.4829], ["C", 0.6667, 0.5, 0.4829], ["C", 0.8333, 0.8333, 0.4829], ["C", 0.6667, 1.0, 0.4829], ["C", 0.8333, 0.3333, 0.4829], ["C", 0.0, 0.6667, 0.4829], ["C", 0.0, 0.1667, 0.4829], ["Si", 0.1667, 0.5, 0.4452], ["Si", 0.3333, 0.8333, 0.4452], ["Si", 0.1667, 1.0, 0.4452], ["Si", 0.3333, 0.3333, 0.4452], ["Si", 0.5, 0.6667, 0.4452], ["Si", 0.5, 0.1667, 0.4452], ["Si", 0.6667, 0.5, 0.4452], ["Si", 0.8333, 0.8333, 0.4452], ["Si", 0.6667, 1.0, 0.4452], ["Si", 0.8333, 0.3333, 0.4452], ["Si", 0.0, 0.6667, 0.4452], ["Si", 0.0, 0.1667, 0.4452], ["C", 0.1667, 0.6667, 0.4326], ["C", 0.3333, 0.0, 0.4326], ["C", 0.1667, 0.1667, 0.4326], ["C", 0.3333, 0.5, 0.4326], ["C", 0.5, 0.8333, 0.4326], ["C", 0.5, 0.3333, 0.4326], ["C", 0.6667, 0.6667, 0.4326], ["C", 0.8333, 0.0, 0.4326], ["C", 0.6667, 0.1667, 0.4326], ["C", 0.8333, 0.5, 0.4326], ["C", 0.0, 0.8333, 0.4326], ["C", 0.0, 0.3333, 0.4326], ["Si", 0.1667, 0.6667, 0.3951], ["Si", 0.3333, 0.0, 0.3951], ["Si", 0.1667, 0.1667, 0.3951], ["Si", 0.3333, 0.5, 0.3951], ["Si", 0.5, 0.8333, 0.3951], ["Si", 0.5, 0.3333, 0.3951], ["Si", 0.6667, 0.6667, 0.3951], ["Si", 0.8333, 0.0, 0.3951], ["Si", 0.6667, 0.1667, 0.3951], ["Si", 0.8333, 0.5, 0.3951], ["Si", 0.0, 0.8333, 0.3951], ["Si", 0.0, 0.3333, 0.3951], ["C", 1.0, 0.5, 0.3827], ["C", 0.1667, 0.8333, 0.3827], ["C", 0.0, 0.0, 0.3827], ["C", 0.1667, 0.3333, 0.3827], ["C", 0.3333, 0.6667, 0.3827], ["C", 0.3333, 0.1667, 0.3827], ["C", 0.5, 0.5, 0.3827], ["C", 0.6667, 0.8333, 0.3827], ["C", 0.5, 1.0, 0.3827], ["C", 0.6667, 0.3333, 0.3827], ["C", 0.8333, 0.6667, 0.3827], ["C", 0.8333, 0.1667, 0.3827], ["Si", 1.0, 0.5, 0.345], ["Si", 0.1667, 0.8333, 0.345], ["Si", 0.0, 0.0, 0.345], ["Si", 0.1667, 0.3333, 0.345], ["Si", 0.3333, 0.6667, 0.345], ["Si", 0.3333, 0.1667, 0.345], ["Si", 0.5, 0.5, 0.345], ["Si", 0.6667, 0.8333, 0.345], ["Si", 0.5, 1.0, 0.345], ["Si", 0.6667, 0.3333, 0.345], ["Si", 0.8333, 0.6667, 0.345], ["Si", 0.8333, 0.1667, 0.345], ["C", 0.1667, 0.6667, 0.3324], ["C", 0.3333, 0.0, 0.3324], ["C", 0.1667, 0.1667, 0.3324], ["C", 0.3333, 0.5, 0.3324], ["C", 0.5, 0.8333, 0.3324], ["C", 0.5, 0.3333, 0.3324], ["C", 0.6667, 0.6667, 0.3324], ["C", 0.8333, 0.0, 0.3324], ["C", 0.6667, 0.1667, 0.3324], ["C", 0.8333, 0.5, 0.3324], ["C", 0.0, 0.8333, 0.3324], ["C", 0.0, 0.3333, 0.3324], ["H", 0.1667, 0.6667, 0.3111], ["H", 0.3333, 0.0, 0.3111], ["H", 0.1667, 0.1667, 0.3111], ["H", 0.3333, 0.5, 0.3111], ["H", 0.5, 0.8333, 0.3111], ["H", 0.5, 0.3333, 0.3111], ["H", 0.6667, 0.6667, 0.3111], ["H", 0.8333, 0.0, 0.3111], ["H", 0.6667, 0.1667, 0.3111], ["H", 0.8333, 0.5, 0.3111], ["H", 0.0, 0.8333, 0.3111], ["H", 0.0, 0.3333, 0.3111], ["Si", 0.0025, 0.4978, 0.9984], ["Si", 0.1618, 0.8335, 0.9975], ["Si", 0.9975, 0.9991, 0.9987], ["Si", 0.1733, 0.3391, 0.9972], ["Si", 0.3365, 0.6721, 0.9971], ["Si", 0.3308, 0.163, 0.0099], ["Si", 0.5037, 0.4952, 0.9993], ["Si", 0.6671, 0.8313, 0.9971], ["Si", 0.4985, 0.013, 0.9984], ["Si", 0.6683, 0.3319, 0.0106], ["Si", 0.8317, 0.6651, 0.9984], ["Si", 0.8335, 0.1671, 0.9975], ["C", 0.167, 0.668, 0.0109], ["C", 0.3291, 0.9958, 0.0134], ["C", 0.1663, 0.1685, 0.0124], ["C", 0.3386, 0.5041, 0.0111], ["C", 0.5022, 0.8411, 0.0099], ["C", 0.4994, 0.3306, 0.015], ["C", 0.6661, 0.6649, 0.0117], ["C", 0.832, 0.9999, 0.0112], ["C", 0.6682, 0.1661, 0.0136], ["C", 0.835, 0.5004, 0.0127], ["C", 0.9975, 0.8322, 0.0117], ["C", 0.0026, 0.3322, 0.011], ["Si", 0.1668, 0.6665, 0.0488], ["Si", 0.3317, 0.9969, 0.0509], ["Si", 0.1649, 0.1667, 0.0506], ["Si", 0.3344, 0.5022, 0.0489], ["Si", 0.5005, 0.8347, 0.0484], ["Si", 0.4996, 0.3339, 0.0526], ["Si", 0.6665, 0.6677, 0.0492], ["Si", 0.8328, 0.9994, 0.0489], ["Si", 0.6676, 0.1649, 0.051], ["Si", 0.8353, 0.5013, 0.0508], ["Si", 0.9986, 0.8326, 0.0491], ["Si", 0.0014, 0.3332, 0.0488], ["C", 0.1667, 0.5, 0.0625], ["C", 0.3333, 0.8333, 0.0625], ["C", 0.1667, 1.0, 0.0625], ["C", 0.3333, 0.3333, 0.0625], ["C", 0.5, 0.6667, 0.0625], ["C", 0.5, 0.1667, 0.0625], ["C", 0.6667, 0.5, 0.0625], ["C", 0.8333, 0.8333, 0.0625], ["C", 0.6667, 1.0, 0.0625], ["C", 0.8333, 0.3333, 0.0625], ["C", 0.0, 0.6667, 0.0625], ["C", 0.0, 0.1667, 0.0625], ["Si", 0.1667, 0.5, 0.1002], ["Si", 0.3333, 0.8333, 0.1002], ["Si", 0.1667, 1.0, 0.1002], ["Si", 0.3333, 0.3333, 0.1002], ["Si", 0.5, 0.6667, 0.1002], ["Si", 0.5, 0.1667, 0.1002], ["Si", 0.6667, 0.5, 0.1002], ["Si", 0.8333, 0.8333, 0.1002], ["Si", 0.6667, 1.0, 0.1002], ["Si", 0.8333, 0.3333, 0.1002], ["Si", 0.0, 0.6667, 0.1002], ["Si", 0.0, 0.1667, 0.1002], ["C", 0.1667, 0.6667, 0.1128], ["C", 0.3333, 0.0, 0.1128], ["C", 0.1667, 0.1667, 0.1128], ["C", 0.3333, 0.5, 0.1128], ["C", 0.5, 0.8333, 0.1128], ["C", 0.5, 0.3333, 0.1128], ["C", 0.6667, 0.6667, 0.1128], ["C", 0.8333, 0.0, 0.1128], ["C", 0.6667, 0.1667, 0.1128], ["C", 0.8333, 0.5, 0.1128], ["C", 0.0, 0.8333, 0.1128], ["C", 0.0, 0.3333, 0.1128], ["Si", 0.1667, 0.6667, 0.1503], ["Si", 0.3333, 0.0, 0.1503], ["Si", 0.1667, 0.1667, 0.1503], ["Si", 0.3333, 0.5, 0.1503], ["Si", 0.5, 0.8333, 0.1503], ["Si", 0.5, 0.3333, 0.1503], ["Si", 0.6667, 0.6667, 0.1503], ["Si", 0.8333, 0.0, 0.1503], ["Si", 0.6667, 0.1667, 0.1503], ["Si", 0.8333, 0.5, 0.1503], ["Si", 0.0, 0.8333, 0.1503], ["Si", 0.0, 0.3333, 0.1503], ["C", 1.0, 0.5, 0.1628], ["C", 0.1667, 0.8333, 0.1628], ["C", 0.0, 0.0, 0.1628], ["C", 0.1667, 0.3333, 0.1628], ["C", 0.3333, 0.6667, 0.1628], ["C", 0.3333, 0.1667, 0.1628], ["C", 0.5, 0.5, 0.1628], ["C", 0.6667, 0.8333, 0.1628], ["C", 0.5, 1.0, 0.1628], ["C", 0.6667, 0.3333, 0.1628], ["C", 0.8333, 0.6667, 0.1628], ["C", 0.8333, 0.1667, 0.1628], ["Si", 1.0, 0.5, 0.2005], ["Si", 0.1667, 0.8333, 0.2005], ["Si", 0.0, 0.0, 0.2005], ["Si", 0.1667, 0.3333, 0.2005], ["Si", 0.3333, 0.6667, 0.2005], ["Si", 0.3333, 0.1667, 0.2005], ["Si", 0.5, 0.5, 0.2005], ["Si", 0.6667, 0.8333, 0.2005], ["Si", 0.5, 1.0, 0.2005], ["Si", 0.6667, 0.3333, 0.2005], ["Si", 0.8333, 0.6667, 0.2005], ["Si", 0.8333, 0.1667, 0.2005], ["C", 0.1667, 0.6667, 0.213], ["C", 0.3333, 0.0, 0.213], ["C", 0.1667, 0.1667, 0.213], ["C", 0.3333, 0.5, 0.213], ["C", 0.5, 0.8333, 0.213], ["C", 0.5, 0.3333, 0.213], ["C", 0.6667, 0.6667, 0.213], ["C", 0.8333, 0.0, 0.213], ["C", 0.6667, 0.1667, 0.213], ["C", 0.8333, 0.5, 0.213], ["C", 0.0, 0.8333, 0.213], ["C", 0.0, 0.3333, 0.213], ["H", 0.1667, 0.6667, 0.2343], ["H", 0.3333, 0.0, 0.2343], ["H", 0.1667, 0.1667, 0.2343], ["H", 0.3333, 0.5, 0.2343], ["H", 0.5, 0.8333, 0.2343], ["H", 0.5, 0.3333, 0.2343], ["H", 0.6667, 0.6667, 0.2343], ["H", 0.8333, 0.0, 0.2343], ["H", 0.6667, 0.1667, 0.2343], ["H", 0.8333, 0.5, 0.2343], ["H", 0.0, 0.8333, 0.2343], ["H", 0.0, 0.3333, 0.2343], ["Hf", 0.8904, 0.4737, 0.8085], ["O", 0.6085, 0.9869, 0.7533], ["O", 0.6849, 0.3422, 0.8995], ["Ba", 0.7275, 0.3734, 0.9497], ["Ba", 0.6673, 0.0683, 0.6124], ["Ba", 0.9202, 0.4932, 0.6036], ["Hf", 0.5635, 0.8287, 0.7264], ["O", 0.1457, 0.7684, 0.5773], ["O", 0.4144, 0.9239, 0.8201], ["O", 0.5641, 0.4348, 0.8531], ["O", 0.669, 0.6379, 0.8967], ["O", 0.4535, 0.3914, 0.7048], ["O", 0.4014, 0.719, 0.6984], ["O", 0.2615, 0.6336, 0.8444], ["O", 0.3388, 0.4278, 0.641], ["O", 0.8587, 0.4722, 0.8495], ["Ba", 0.5552, 0.6042, 0.6727], ["Ba", 0.418, 0.5346, 0.9342], ["O", 0.4952, 0.0657, 0.968], ["O", 0.4573, 0.7398, 0.8927], ["O", 0.8486, 0.2641, 0.8155], ["Ba", 0.4621, 0.0966, 0.7337], ["O", 0.8285, 0.6427, 0.9667], ["Ba", 0.2721, 0.1661, 0.6777], ["O", 0.244, 0.7393, 0.6466], ["Ba", 0.9915, 0.9439, 0.7427], ["Ba", 0.3865, 0.6624, 0.6052], ["O", 0.0265, 0.9811, 0.6456], ["Ba", 0.0822, 0.211, 0.6108], ["O", 0.6798, 0.3277, 0.5796], ["Ba", 0.0175, 0.7584, 0.6696], ["O", 0.3268, 0.1747, 0.5804], ["Hf", 0.7385, 0.5105, 0.8778], ["O", 0.5718, 0.0264, 0.872], ["Ba", 0.6771, 0.0013, 0.8024], ["Ba", 0.277, 0.4037, 0.7384], ["O", 0.3404, 0.6785, 0.9648], ["O", 0.596, 0.7867, 0.84], ["Ba", 0.2695, 0.1548, 0.9491], ["O", 0.5136, 0.4475, 0.969], ["O", 0.2394, 0.8471, 0.8704], ["Ba", 0.1452, 0.6623, 0.9325], ["O", 0.4679, 0.9732, 0.5793], ["Ba", 0.2905, 0.6698, 0.7942], ["Ba", 0.8816, 0.2608, 0.7419], ["Ba", 0.1669, 0.7107, 0.7306], ["O", 0.288, 0.9278, 0.6935], ["O", 0.7289, 0.8179, 0.7133], ["Ba", 0.857, 0.0391, 0.6774], ["O", 0.4943, 0.5208, 0.5785], ["O", 0.4773, 0.0757, 0.6476], ["O", 0.8026, 0.1674, 0.9663], ["O", 0.564, 0.8358, 0.6451], ["Ba", 0.8515, 0.2209, 0.8713], ["O", 0.1963, 0.3379, 0.9658], ["O", 0.0895, 0.4512, 0.7164], ["O", 0.8294, 0.6458, 0.5782], ["O", 0.9867, 0.4916, 0.9666], ["Ba", 0.2721, 0.4222, 0.8685], ["O", 0.48, 0.6694, 0.754], ["Hf", 0.6465, 0.7902, 0.8787], ["O", 0.9734, 0.1162, 0.7812], ["Ba", 0.8881, 0.8295, 0.9318], ["Ba", 0.7037, 0.541, 0.7366], ["O", 0.0771, 0.1404, 0.709], ["O", 0.7448, 0.4937, 0.7885], ["Hf", 0.076, 0.6332, 0.8623], ["Ba", 0.1885, 0.9478, 0.8106], ["Hf", 0.4274, 0.8891, 0.6698], ["O", 0.652, 0.8401, 0.5792], ["O", 0.0686, 0.2278, 0.8412], ["Ba", 0.4312, 0.172, 0.8757], ["Ba", 0.1568, 0.4774, 0.6691], ["O", 0.1749, 0.4078, 0.5765], ["Hf", 0.4133, 0.8439, 0.8563], ["O", 0.9999, 0.988, 0.5798], ["O", 0.7902, 0.9594, 0.897], ["Hf", 0.0568, 0.2838, 0.8047], ["Ba", 0.6105, 0.9714, 0.9354], ["O", 0.946, 0.667, 0.889], ["O", 0.0822, 0.4895, 0.8863], ["O", 0.2723, 0.4038, 0.7968], ["Ba", 0.2516, 0.958, 0.6114], ["O", 0.9066, 0.2778, 0.6457], ["O", 0.0119, 0.0135, 0.9671], ["Ba", 0.5173, 0.3686, 0.6122], ["O", 0.1703, 0.8546, 0.9657], ["O", 0.8662, 0.1921, 0.5783], ["Ba", 0.8085, 0.7978, 0.6119], ["O", 0.036, 0.4552, 0.7837], ["O", 0.0514, 0.6745, 0.8199], ["Ba", 0.7053, 0.3015, 0.6736], ["O", 0.2128, 0.9273, 0.7638], ["O", 0.6687, 0.819, 0.9649], ["O", 0.3254, 0.2783, 0.9063], ["O", 0.5988, 0.0045, 0.6968], ["O", 0.7744, 0.5453, 0.6419], ["Ba", 0.5481, 0.5388, 0.8099], ["O", 0.7051, 0.3196, 0.7232], ["O", 0.9467, 0.7054, 0.7166]]}, "definitions": "The barrier for holes is the channel's valence edge less the insulator's, and that for electrons is the insulator's conduction edge less the channel's. By our own rule, the glass's valence edge passes over one filled level for every 20 anions, which in oxides usually puts it 0.2 to 0.7 eV under the highest, and with nitrogen can put it further. Its conduction edge passes over up to as many empty levels that are spread over fewer than ten atoms.", "run_times": ["r²SCAN and HSE06 on the channel's crystal (8 atoms): 8 s on 16 vCPUs (Intel Xeon).", "melt, quench and vibrations of the glass with PET-MAD, 6 runs (88 atoms): 1,099 to 1,543 s each on 4 vCPUs (AMD EPYC, Intel Xeon).", "r²SCAN relaxation of the glass in the DFT code, 6 runs (88 atoms): 592 to 990 s each on 16 vCPUs (AMD EPYC).", "levels of the glass in the DFT code, once with HSE06 and twice with dielectric-dependent PBE0, 6 runs (88 atoms): 307 to 771 s each on 16 vCPUs (AMD EPYC, Intel Xeon).", "melt and quench of the insulator on the channel with PET-MAD, 10 runs (268 atoms): 663 to 1,991 s each on 16 vCPUs (AMD EPYC, Intel Xeon).", "r²SCAN relaxation of the stack in the DFT code, 10 runs (364 atoms): 347 to 569 s each on 16 vCPUs (AMD EPYC, Intel Xeon)."]}